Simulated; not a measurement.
{"formula": "RaBe2As2", "space_group": "I4/mmm", "property": "relaxed structure and formation energy", "method": {"name": "r²SCAN", "program": "dft", "known_error": "On compounds other than oxides and halides in our tests, it missed measured formation enthalpies by 0.06 eV per atom and volumes by 1.6% on average."}, "notes": ["A learned potential took the relaxation's first steps, and DFT finished it. No distortion of lower symmetry was looked for, except any that an order of spins or orbitals brings, so the crystal may be unstable against one.", "The values with spin–orbit coupling rest on a further run, with no atom moved. All the others leave it out.", "The hull is built from a list of measured and predicted phases of these elements, in the same method. Most of those were relaxed by a learned potential and then loosely by DFT, which in a few left the potential's cell as it was.", "The formation energy is relative to bcc Ra, hcp Be and black As (not its usual form).", "Rough estimates, from structures that learned potentials relaxed, put some other structures of this formula higher, and DFT didn't calculate them.", "Nearly all the compounds of Ra from which the hull is built are copies of like elements' compounds, so a missing competing phase is likelier than usual.", "Radium has no stable isotope, so this crystal is radioactive.", "With spin–orbit coupling a gap in r²SCAN is usually too narrow, so it needn't be nearer the real one than the gap without."], "caution": "Some of these results are doubtful; see the notes after them.", "structure": {"cell": {"a": 3.916, "c": 13.485}, "sites": [["Ra", "2a", 0, 0, 0], ["Be", "4d", 0, 0.5, 0.25], ["As", "4e", 0, 0, 0.346]], "relaxed_in": "r²SCAN", "before_relaxation": {"source": "a guess, made by putting other elements into another crystal's structure, with its cell estimated from like compounds, by learned potentials and a fit to DFT's volumes", "space_group": "I4/mmm", "cell": {"a": 3.936, "c": 13.655}, "sites": [["Ra", "2a", 0, 0, 0], ["Be", "4d", 0, 0.5, 0.25], ["As", "4e", 0, 0, 0.3437]]}}, "values": {"formation_energy_eV_per_atom": -0.715, "energy_above_hull_meV_per_atom": 0, "cohesive_energy_eV_per_atom": 3.68, "band_gap_eV": 0.62, "gap_is_direct": false, "least_direct_gap_eV": 0.8, "density_g_per_cm3": 6.33, "volume_Å3_per_atom": 20.68, "magnetic_order": "none", "formation_energy_with_spin_orbit_eV_per_atom": -0.715, "band_gap_with_spin_orbit_eV": 0.47, "least_direct_gap_with_spin_orbit_eV": 0.66, "dimensions_of_bonding": 3, "is_polar": false, "nearest_neighbours_Å": {"Be–As": 2.35, "Ra–As": 3.46}, "neighbours": {"Ra": "8 As at 3.46 Å [RaAs₈ cube]", "Be": "4 As at 2.35 Å [BeAs₄ tetrahedron]", "As": "4 Be at 2.35 Å and 4 Ra at 3.46 Å"}, "shortest_distances_of_other_pairs_Å": {"Be–Be": 2.77, "Ra–Be": 3.9, "Ra–Ra": 3.92}, "lowest_mixture_of_other_formulas": [{"formula": "RaBe3As3", "space_group": "Pm-3n", "share_of_atoms": 0.7, "formation_energy_eV_per_atom": -0.591, "structure_is_by_analogy": true}, {"formula": "Ra2BeAs2", "space_group": "Ibam", "share_of_atoms": 0.25, "formation_energy_eV_per_atom": -0.958, "structure_is_by_analogy": true}, {"formula": "Be", "share_of_atoms": 0.05}], "energy_above_that_mixture_meV_per_atom": -62}, "notes_on_the_results": {"notes": ["With a gap as narrow as this crystal's, r²SCAN can put the wrong valley lowest, as it does in Ge.", "Through its 8 As, Ra shares faces with 4 Ra, edges with 4 Ra and 8 Be, and corners with 16 Be. Through its 4 As, Be shares edges with 4 Ra and 4 Be, and corners with 8 Ra and 4 Be (Be–As–Be 113°).", "The relaxed crystal is itself among the listed phases, one built by analogy with a form of BaBe₂As₂.", "No moments survive from a start with parallel spins.", "The band gap is indirect, from Γ to the zone-boundary point k = (0, 0, 1). The least direct gap lies at Γ. Here k is in the reciprocal axes of the conventional cell.", "At its size, the gap in r²SCAN is typically 20 to 40% too narrow, by our tests, and can be under half the real one."]}, "run_times": {"relaxation_and_ground_state": ["The learned potential PET-MAD, first guess at the structure, which DFT may not use (5 atoms): 8 s on 4 vCPUs (AMD EPYC).", "r²SCAN single point, 3 runs (5 atoms): from 5 s (147 k-points) to 11 s (100 k-points, spin-polarised) on 4 vCPUs (Intel Xeon), summing to 25 s.", "r²SCAN relaxation (5 atoms, 243 k-points, 5 steps): 24 s on 4 vCPUs (Intel Xeon).", "r²SCAN single point with band energies, 4 runs (5 atoms, 243 k-points): from 6 s (bands at 11 k-points) to 18 s (bands at 127 k-points) on 4 vCPUs (Intel Xeon), summing to 39 s.", "r²SCAN+SOC single point with band energies (5 atoms, 147 k-points, bands at 10 k-points): 35 s on 4 vCPUs (Intel Xeon).", "r²SCAN+SOC single point with band energies (5 atoms, 147 k-points, with a search for the band edges over many further k-points): 21 s on 16 vCPUs (Intel Xeon).", "Together these used 14 vCPU-minutes."]}}